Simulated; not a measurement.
{"material": "amorphous SiO₂/largely crystalline HfO₂ with an oxide layer of 75% Ba and 25% Rb", "family": "dipole layers between amorphous silica and largely crystalline hafnia", "design": {"dopant": "Ba", "codopant": "Rb", "share": 25}, "added_cations_1e14_per_cm2": {"Ba": 5.44, "Rb": 1.81}, "method": "Learned potentials made this structure. NEP89 quenched the two films, and PET-MAD relaxed them, and then, with every mass set to 25 u, melted the middle of the stack at 5000 K, held it at 3200 K for 4.5 ps, cooled it to 1400 K in 9 ps and then to 100 K, and relaxed it. r²SCAN at 500 eV (PAW, Γ point, dipole correction) then relaxed it for up to 12 steps, towards 0.12 eV/Å. Atoms tagged 0 stayed where the potentials put them, and those tagged 2 moved as one body. The undoped stacks' and crystalline oxides' values were calculated beforehand in the DFT code, with the same PAW files. A threshold shift is the vacuum step of a blank, which is the same stack with a layer of HfO₂, less this stack's.", "check_against_measurements": "This method missed its check: for six elements, differences between mean shifts were 0.32 V off, where 0.25 was allowed and predicting no change gives 0.44. That supports a large change's direction, and not its size. The other quantities are unchecked. No measured shift was compared for Ba. No measured shift was compared for Rb.", "limits": "There is no silicon channel, gate metal or fixed charge, and the layer was put at the interface by hand. The potentials have no explicit long-range electrostatics. PET-MAD's energies favour large dipoles more than r²SCAN's do, so it probably exaggerates differences between layers. The slab's free faces can set its gap. The melt's height is fixed by an assumed volume for each oxide, which the added thickness mostly repeats.", "note": "This is one small glass. Its step scatters from glass to glass by 0.6 to 1.2 V, depending on the layer, so only the mean of many is a prediction. A state's shares are as the DFT code divides it among the atoms, and another division would give other shares.", "zero_of_the_shifts": "The blank only adds HfO₂ to HfO₂, which should shift nothing, yet its vacuum step lies 0.26 ± 0.05 V from that of the stack with no layer, for an unknown cause. So the zero of these shifts is unsure by about that much, and those from the blank were mostly more negative than the measured ones.", "threshold_shift_of_all_cells_V": {"mean": -1.419, "standard_error": 0.091, "cells": 123, "mean_from_the_stack_with_no_layer": -1.155}, "r2SCAN": {"vacuum_step_hafnia_less_silica_eV": -0.272, "slab_gap_eV": 3.93, "highest_filled_state_shares": {"O": 0.95, "Si": 0.0, "Hf": 0.04, "Ba": 0.0, "Rb": 0.0}, "lowest_empty_state_shares": {"O": 0.65, "Si": 0.16, "Hf": 0.02, "Ba": 0.12, "Rb": 0.04}, "threshold_shift_V": -1.093, "largest_force_left_eV_per_angstrom": 0.082, "dopants": {"Ba": {"effective_coordination_number": 5.32, "oxygen_bond_angstrom": 2.678, "share_of_its_oxygens_on_Si": 0.74, "share_of_its_oxygens_on_Hf": 0.39}, "Rb": {"effective_coordination_number": 5.49, "oxygen_bond_angstrom": 2.859, "share_of_its_oxygens_on_Si": 0.64, "share_of_its_oxygens_on_Hf": 0.64}}, "Si_O_Si_bridges": 41, "oxygens_on_one_Si": 14, "O_O_bonds": 0}, "structure_from_the_learned_potentials": {"cell_angstrom": [10.5, 10.5, 30.0], "elements": "O O O O O Si Si O Si Si Si Si O O O O O O Si O O O Si O Si Si O Si Si O O O O O O Si O O O O Si O O O O Si Si Si O O O Si Si Si O O O O O O O Si O O O Si O O Si Si O O Hf O O O Hf Hf O O O O Hf O O Hf O O Hf O Hf O O O Hf O O O O O Hf Hf O O O O O O O Hf O O O O O O O Hf Hf Hf Hf O O O O O Hf O O Hf Hf O O Hf Hf O O Hf Hf O Hf Hf O O O Ba O Ba Ba O O Ba Ba Rb Ba Rb O O O", "tags": "000111011101001011000011101100111010001100010100101011000010011110001111122112112121112111222211122221122222211211121122211122222212112112111221111111111111111", "positions_angstrom": [[0.65, 7.372, 8.822], [7.923, 1.244, 9.05], [8.606, 9.774, 6.037], [0.028, 3.538, 12.499], [2.893, 10.102, 10.757], [7.252, 7.146, 10.194], [7.054, 9.508, 6.48], [5.524, 5.535, 13.449], [8.477, 2.77, 9.373], [5.863, 6.842, 14.515], [3.577, 5.791, 7.412], [1.57, 10.218, 13.465], [9.646, 9.429, 8.345], [1.666, 3.479, 5.485], [8.861, 7.598, 10.351], [0.365, 2.667, 7.583], [8.2, 3.327, 14.906], [4.05, 5.549, 11.25], [6.63, 6.561, 7.215], [2.725, 1.775, 7.107], [2.504, 6.864, 6.813], [7.392, 6.573, 8.66], [0.668, 3.555, 11.049], [1.941, 2.523, 10.702], [4.473, 6.197, 17.196], [6.426, 0.661, 8.788], [6.556, 1.337, 12.657], [8.4, 2.378, 16.242], [10.016, 9.482, 6.777], [9.395, 3.806, 5.712], [9.973, 3.081, 9.97], [6.804, 5.801, 11.132], [2.879, 0.239, 14.199], [0.58, 0.2, 6.594], [7.56, 3.021, 10.711], [1.262, 1.297, 7.596], [8.175, 3.65, 8.025], [7.003, 2.709, 5.786], [5.698, 1.075, 10.229], [7.404, 7.202, 14.355], [0.353, 3.848, 6.437], [1.536, 0.612, 9.025], [5.041, 6.431, 7.504], [5.378, 3.497, 11.799], [3.737, 4.37, 6.666], [5.489, 5.135, 11.847], [5.783, 1.675, 6.095], [3.136, 2.977, 6.101], [4.835, 8.039, 14.352], [4.432, 2.27, 5.368], [0.218, 10.02, 14.292], [7.929, 3.869, 6.439], [2.714, 5.832, 10.387], [1.836, 0.901, 10.621], [6.676, 9.743, 8.053], [6.801, 7.912, 6.31], [5.627, 1.62, 7.73], [6.175, 0.134, 5.654], [6.287, 8.316, 10.583], [0.434, 5.36, 7.053], [0.163, 8.031, 6.36], [10.039, 8.341, 9.513], [1.076, 0.629, 12.08], [5.544, 6.054, 15.969], [1.984, 8.729, 12.761], [0.928, 6.899, 7.266], [2.892, 5.455, 8.844], [7.207, 5.324, 6.328], [6.29, 2.203, 11.351], [1.962, 8.768, 11.148], [1.376, 5.045, 10.865], [2.614, 7.439, 10.584], [10.15, 2.896, 19.104], [1.512, 0.219, 22.619], [10.256, 8.324, 24.629], [7.145, 9.449, 20.277], [6.689, 7.903, 19.121], [3.259, 1.636, 23.102], [10.148, 6.451, 16.086], [10.29, 1.568, 20.999], [6.76, 0.266, 24.574], [3.079, 4.296, 20.341], [10.257, 6.884, 23.105], [1.492, 1.934, 19.027], [6.858, 4.108, 20.472], [8.528, 5.494, 20.503], [5.007, 7.999, 22.815], [10.324, 9.721, 20.006], [1.461, 0.418, 20.391], [5.178, 6.271, 18.703], [5.008, 9.472, 24.204], [8.519, 5.47, 22.619], [3.258, 0.266, 24.575], [8.505, 7.996, 22.817], [2.994, 3.334, 18.3], [1.055, 4.413, 18.452], [8.879, 4.525, 18.671], [6.754, 8.325, 24.632], [5.008, 2.75, 22.812], [6.76, 5.515, 24.574], [5.008, 4.222, 24.202], [1.375, 5.418, 20.518], [7.03, 2.718, 17.119], [10.261, 5.515, 24.579], [3.258, 5.517, 24.577], [3.259, 8.326, 24.63], [8.519, 0.219, 22.619], [1.51, 5.469, 22.62], [10.26, 0.264, 24.577], [10.171, 5.967, 17.923], [10.251, 4.165, 20.723], [8.509, 2.748, 22.817], [2.362, 9.722, 19.013], [6.595, 8.65, 17.353], [1.25, 6.851, 18.923], [1.508, 7.997, 22.818], [8.562, 6.983, 18.862], [2.991, 7.916, 19.171], [3.257, 6.887, 23.104], [6.756, 6.886, 23.105], [1.509, 9.472, 24.204], [6.701, 6.601, 20.908], [6.7, 1.409, 20.996], [3.156, 6.796, 20.899], [5.013, 0.223, 22.619], [10.26, 3.075, 24.626], [8.509, 9.47, 24.204], [6.757, 3.076, 24.628], [1.511, 2.747, 22.815], [1.511, 4.221, 24.204], [8.716, 0.166, 20.528], [3.261, 3.075, 24.629], [5.426, 0.94, 18.769], [5.043, 5.068, 20.446], [6.758, 1.638, 23.103], [10.196, 6.64, 21.057], [4.789, 8.748, 19.704], [8.512, 4.221, 24.204], [5.153, 0.07, 20.501], [8.53, 1.577, 19.1], [6.642, 2.504, 19.099], [10.26, 1.634, 23.102], [5.01, 5.472, 22.618], [3.369, 1.037, 20.966], [0.447, 9.043, 10.656], [8.679, 8.833, 15.93], [9.804, 2.679, 17.021], [5.118, 9.615, 12.336], [9.151, 5.334, 13.877], [4.932, 3.606, 18.949], [3.6, 7.583, 17.221], [9.125, 1.401, 13.214], [5.271, 3.288, 15.271], [2.239, 6.851, 14.776], [4.598, 10.113, 16.609], [1.121, 0.621, 16.627], [8.354, 0.84, 15.717], [3.49, 4.936, 17.033], [3.507, 2.147, 16.862]]}, "structure_after_r2SCAN": {"cell_angstrom": [10.5, 10.5, 30.0], "elements": "O O O O O Si Si O Si Si Si Si O O O O O O Si O O O Si O Si Si O Si Si O O O O O O Si O O O O Si O O O O Si Si Si O O O Si Si Si O O O O O O O Si O O O Si O O Si Si O O Hf O O O Hf Hf O O O O Hf O O Hf O O Hf O Hf O O O Hf O O O O O Hf Hf O O O O O O O Hf O O O O O O O Hf Hf Hf Hf O O O O O Hf O O Hf Hf O O Hf Hf O O Hf Hf O Hf Hf O O O Ba O Ba Ba O O Ba Ba Rb Ba Rb O O O", "tags": "000111011101001011000011101100111010001100010100101011000010011110001111122112112121112111222211122221122222211211121122211122222212112112111221111111111111111", "positions_angstrom": [[0.65, 7.372, 8.822], [7.923, 1.244, 9.05], [8.606, 9.774, 6.037], [0.107, 3.442, 12.462], [2.949, 10.093, 10.687], [7.257, 7.166, 10.185], [7.054, 9.508, 6.48], [5.607, 5.549, 13.395], [8.492, 2.769, 9.372], [6.074, 6.834, 14.433], [3.577, 5.791, 7.412], [1.675, 10.191, 13.407], [9.646, 9.429, 8.345], [1.666, 3.479, 5.485], [8.869, 7.608, 10.345], [0.365, 2.667, 7.583], [8.37, 3.273, 14.768], [4.038, 5.564, 11.278], [6.63, 6.561, 7.215], [2.725, 1.775, 7.107], [2.504, 6.864, 6.813], [7.392, 6.573, 8.66], [0.716, 3.527, 11.01], [2.002, 2.528, 10.637], [4.719, 6.166, 17.086], [6.426, 0.661, 8.788], [6.554, 1.374, 12.663], [8.575, 2.326, 16.105], [10.016, 9.482, 6.777], [9.395, 3.806, 5.712], [9.998, 3.079, 9.941], [6.795, 5.807, 11.059], [3.018, 0.196, 14.08], [0.58, 0.2, 6.594], [7.594, 3.011, 10.717], [1.262, 1.297, 7.596], [8.175, 3.65, 8.025], [7.003, 2.709, 5.786], [5.707, 1.09, 10.224], [7.62, 7.144, 14.22], [0.353, 3.848, 6.437], [1.536, 0.612, 9.025], [5.041, 6.431, 7.504], [5.386, 3.518, 11.732], [3.737, 4.37, 6.666], [5.509, 5.149, 11.811], [5.783, 1.675, 6.095], [3.136, 2.977, 6.101], [5.069, 8.059, 14.313], [4.432, 2.27, 5.368], [0.339, 9.993, 14.242], [7.929, 3.869, 6.439], [2.722, 5.831, 10.384], [1.907, 0.904, 10.594], [6.676, 9.743, 8.053], [6.801, 7.912, 6.31], [5.627, 1.62, 7.73], [6.175, 0.134, 5.654], [6.312, 8.351, 10.571], [0.434, 5.36, 7.053], [0.163, 8.031, 6.36], [10.047, 8.345, 9.515], [1.174, 0.624, 12.046], [5.802, 6.03, 15.874], [2.062, 8.703, 12.695], [0.928, 6.899, 7.266], [2.892, 5.455, 8.844], [7.207, 5.324, 6.328], [6.3, 2.217, 11.342], [2.006, 8.772, 11.088], [1.382, 5.041, 10.856], [2.63, 7.441, 10.51], [10.379, 2.854, 18.939], [1.748, 0.19, 22.469], [10.493, 8.295, 24.479], [7.387, 9.42, 20.126], [6.931, 7.866, 18.991], [3.496, 1.606, 22.952], [10.415, 6.446, 15.963], [10.526, 1.545, 20.844], [6.997, 0.236, 24.424], [3.31, 4.273, 20.201], [10.494, 6.855, 22.955], [1.729, 1.903, 18.875], [7.102, 4.076, 20.335], [8.766, 5.459, 20.354], [5.244, 7.969, 22.665], [10.558, 9.697, 19.877], [1.699, 0.4, 20.25], [5.437, 6.226, 18.575], [5.245, 9.442, 24.054], [8.756, 5.441, 22.469], [3.495, 0.237, 24.425], [8.742, 7.967, 22.667], [3.226, 3.308, 18.174], [1.289, 4.371, 18.283], [9.123, 4.492, 18.517], [6.991, 8.295, 24.482], [5.245, 2.721, 22.662], [6.996, 5.486, 24.424], [5.245, 4.192, 24.052], [1.609, 5.386, 20.377], [7.238, 2.706, 17.0], [10.498, 5.486, 24.429], [3.495, 5.487, 24.427], [3.496, 8.297, 24.48], [8.756, 0.189, 22.469], [1.747, 5.439, 22.47], [10.497, 0.235, 24.427], [10.413, 5.947, 17.796], [10.489, 4.134, 20.56], [8.746, 2.718, 22.667], [2.573, 9.684, 18.873], [6.83, 8.6, 17.219], [1.501, 6.818, 18.762], [1.744, 7.968, 22.668], [8.794, 6.953, 18.708], [3.222, 7.89, 19.033], [3.494, 6.857, 22.954], [6.993, 6.856, 22.955], [1.746, 9.442, 24.054], [6.937, 6.568, 20.762], [6.934, 1.377, 20.851], [3.386, 6.778, 20.755], [5.25, 0.194, 22.469], [10.497, 3.045, 24.476], [8.746, 9.441, 24.054], [6.994, 3.046, 24.478], [1.748, 2.718, 22.665], [1.748, 4.191, 24.054], [8.954, 0.142, 20.386], [3.498, 3.046, 24.478], [5.65, 0.911, 18.641], [5.287, 5.032, 20.315], [6.994, 1.608, 22.953], [10.434, 6.608, 20.89], [5.026, 8.722, 19.534], [8.749, 4.191, 24.054], [5.395, 0.027, 20.363], [8.754, 1.548, 18.96], [6.868, 2.472, 18.981], [10.497, 1.605, 22.952], [5.246, 5.442, 22.468], [3.606, 1.002, 20.812], [0.471, 9.046, 10.644], [8.912, 8.796, 15.838], [9.999, 2.591, 16.856], [5.112, 9.653, 12.343], [9.381, 5.295, 13.837], [5.164, 3.574, 18.824], [3.842, 7.546, 17.095], [9.179, 1.323, 13.121], [5.466, 3.271, 15.176], [2.497, 6.806, 14.705], [4.862, 10.083, 16.536], [1.386, 0.612, 16.493], [8.445, 0.794, 15.572], [3.74, 4.906, 16.907], [3.728, 2.128, 16.73]]}, "run_times": ["melt and quench of 2 cells with the learned potential PET-MAD, 64 runs (159 atoms): 1,761 to 6,635 s each on 4 vCPUs (AMD EPYC, Intel Xeon).", "r²SCAN relaxation, 123 runs (159 atoms): 126 to 4,817 s each on 16 vCPUs (AMD EPYC, Intel Xeon).", "HSE06 single point, 4 runs (159 atoms): 655 to 1,001 s each on 16 vCPUs (Intel Xeon)."]}